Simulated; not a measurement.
{"formula": "CaAlF5", "space_group": "C2/c", "property": "point defect", "of": {"defect": "interstitial F"}, "method": {"name": "HSE06 supercell at one k-point, with the atoms held where r²SCAN left them after a search in PBEsol, and corrected for its size", "program": "VASP 6.6.1, with our DFT code for the band gap and the permittivities, and pydefect 0.10.1 for the correction", "known_error": "This sort of defect wasn't checked systematically, but donors' levels deeper than 0.1 eV were 0.3 eV from measured ones on average, and anion vacancies' 0.5 eV."}, "notes": ["Charges from +1 to −1 were calculated, in a supercell of 70 atoms whose images lie 9.7 Å apart. There, at one mean-value k-point, away from Γ, VASP relaxed nine defect structures with PBEsol, and then, with r²SCAN, the best at each charge that the defect held. A relaxation stops, often at its first step in the second functional, once it is predicted to gain under 4 meV more in the first or 8 meV in the second, and that gain is counted. One that runs out of steps may have up to 50 meV left. The size correction (after Kumagai and Oba) uses a static permittivity of 4.4 to 6.6 by axis.", "Each charge's spin was chosen at a k-point that splits degenerate levels, and in PBEsol unless another came close there, so a higher one may be the true one. Only its likeliest places were calculated, so a lower one may have been missed. Only the nearest neighbours are listed, so longer bonds may be left out.", "The remaining notes are on the crystal's structure and ground state.", "The gap of a halide in r²SCAN is typically 25 to 35% too narrow, by our tests."], "caution": "Some of these results are doubtful; see the notes after them.", "structure": {"cell": {"a": 8.722, "b": 6.311, "c": 7.324, "beta": 114.95}, "sites": [["Ca", "4e", 0, 0.4553, 0.25], ["Al", "4a", 0, 0, 0], ["F", "4e", 0, 0.0598, 0.25], ["F", "8f", 0.0123, 0.2836, 0.9725], ["F", "8f", 0.2219, 0.0188, 0.6139]], "relaxed_in": "r²SCAN", "starting_structure": "a measured one from the Crystallography Open Database"}, "values": {"host_band_gap_eV": 9.63, "stable_charges": [1, 0, -1], "transition_levels": [{"charges": "+1/0", "above_valence_band_eV": 0.72, "below_conduction_band_eV": 8.91}, {"charges": "0/-1", "above_valence_band_eV": 2.94, "below_conduction_band_eV": 6.69}]}, "ground_state": {"method": "r²SCAN", "program": "our DFT code", "energy_above_hull_meV_per_atom": 5, "magnetic_order": "none"}, "notes_on_the_results": {"notes": ["VASP then ran HSE06 on three of the defect's structures and on the perfect cell, with the atoms held. Those are the states that were stable in r²SCAN or might become so, and the hybrid hasn't tested any other charge. The valence-band top is the perfect cell's highest level, moved by r²SCAN's step from its k-point to the true top, and the gap of 9.6 eV is HSE06's by our DFT code.", "As the Fermi level rises through the gap, the defect's charge goes from +1 to 0, then −1. (+1/0) lies 0.72 eV above the valence-band top and 8.91 eV below the conduction-band bottom. (0/−1) lies 2.94 eV above the valence-band top and 6.69 eV below the conduction-band bottom.", "Counting from the valence-band top, the study from r²SCAN's energies, in the same gap, has (+1/0) at 0.88 eV; (0/−1) at 3.06 eV.", "At a charge of −1, it has 2 Ca at 2.22 Å and 6 F at 2.46 to 2.62 Å, and 2 F atoms have moved 0.7 Å away from it. At a charge of 0, with one unpaired electron and 65% of the atoms' spin on one F, it has 2 F at 2.06 Å and 2 Ca at 2.44 Å. At a charge of +1, it has 2 F at 1.71 Å.", "At a charge of +1, HSE06 leaves a force of 0.7 eV/Å, net of any in the perfect cell, on an atom, so that state might gain up to some tenths of an eV by relaxing.", "In the study in r²SCAN, the last hole at a charge of +1 is bound hardly more deeply, if at all, than one that traps itself in the perfect crystal, which gains 1.73 eV with its self-interaction avoided. So it may belong or pass to the host, and that charge may not be stable. HSE06 often makes so wide a gap too narrow, by a few tenths of an eV or, in the widest, by over 2 eV, so levels may lie further from one edge or both than is given, and one just inside the true gap may be missed."]}, "run_times": {"this_property": ["Our DFT code, r²SCAN single point (14 atoms, 60 k-points): 7 s on 4 vCPUs (AMD EPYC).", "Our DFT code, HSE06 single point with band energies (14 atoms, 32 k-points, bands at 2 k-points): 44 s on 16 vCPUs (AMD EPYC).", "Our DFT code, r²SCAN single point with band energies (14 atoms, 100 k-points, bands at 4 k-points): 11 s on 4 vCPUs (AMD EPYC).", "Our DFT code, r²SCAN DFPT Γ-point phonons, permittivity and Born charges with their ground state (14 atoms, 60 k-points, further k-points of its own for the field's response): 19 s on 16 vCPUs (AMD EPYC).", "pydefect, finite-size charge corrections, 12 runs: 2 to 3 s each on 4 vCPUs (AMD EPYC), summing to 30 s.", "Its runs, timed or not, include those on the perfect crystal, and the semilocal search for the defect's structures."]}}